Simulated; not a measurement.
{"formula": "Cs2LiSrCl5", "space_group": "Cmc2_1", "property": "spin–orbit splittings at the band edges", "method": {"name": "r²SCAN with spin–orbit coupling", "program": "dft", "known_error": "In our tests on 11 semiconductors with no atom heavier than tellurium, r²SCAN's split-off energies were typically 5% under the measured ones (in Carrier and Wei, arXiv:cond-mat/0403409), while its gaps are usually too narrow, and its spin splittings have had only one test against measurement (Sakano et al., arXiv:1205.3005)."}, "notes": ["The bands, and so the gap, were made self-consistent with spin–orbit coupling, with no atom moved.", "The remaining notes are on the crystal's structure and ground state.", "The gap of a halide in r²SCAN+rVV10 is typically 25 to 35% too narrow, by our tests."], "caution": "Some of these results are doubtful; see the notes after them.", "structure": {"cell": {"a": 4.403, "b": 18.715, "c": 14.124}, "sites": [["Cs", "4a", 0, 0.1095, 0], ["Cs", "4a", 0, 0.1338, 0.3518], ["Li", "4a", 0, 0.4574, 0.2605], ["Sr", "4a", 0, 0.188, 0.6599], ["Cl", "4a", 0, 0.0341, 0.685], ["Cl", "4a", 0, 0.3005, 0.0276], ["Cl", "4a", 0, 0.3255, 0.2968], ["Cl", "4a", 0, 0.338, 0.6732], ["Cl", "4a", 0, 0.4932, 0.9071]], "relaxed_in": "r²SCAN+rVV10", "starting_structure": "a calculated one from the Alexandria database"}, "values": {"r²SCAN_gap_without_the_coupling_eV": 5.68, "r²SCAN_gap_with_the_coupling_eV": 5.65, "valence_top_at": "Γ", "conduction_bottom_at": "Γ", "valence_spin_splitting_meV": 0, "valence_spin_splitting_coefficient_α_eV_Å": "under 0.05", "conduction_spin_splitting_meV": 0, "conduction_spin_splitting_coefficient_α_eV_Å": "under 0.05"}, "ground_state": {"method": "r²SCAN+rVV10", "program": "dft", "energy_above_hull_meV_per_atom": 38, "magnetic_order": "none"}, "notes_on_the_results": {"notes": ["Without the coupling, the valence edge at Γ has three levels within 77 meV. With it, the second pair of levels there lies 49 meV lower than the first, and the third 126 meV lower. The closest fit to one threefold level has a split-off energy of 87 meV. That doesn't count as a value, since without the coupling another level lies only 17 meV beyond them, and may be among those pairs.", "Without the coupling, the conduction edge isn't a threefold level that lies clear of the other bands, so it gets no split-off energy.", "Spins at the valence edge: the band's two branches lie within 1 meV of each other. Near Γ they have no splitting that is linear in k, or one with a coefficient under 0.05 eV Å. The fit gives about 0.035, which is too small to be resolved here.", "Spins at the conduction edge: the band's two branches lie within 1 meV of each other. Near Γ they have no splitting that is linear in k, or one with a coefficient under 0.05 eV Å."]}, "run_times": {"this_property": ["r²SCAN single point, 2 runs (18 atoms): 19 s (20 k-points) and 65 s (80 k-points) on 4 vCPUs (Intel Xeon).", "r²SCAN single point with band energies (18 atoms, 20 k-points, bands at 54 k-points): 23 s on 16 vCPUs (Intel Xeon).", "r²SCAN single point with band energies (18 atoms, 20 k-points, bands at 5 k-points): 23 s on 4 vCPUs (Intel Xeon).", "r²SCAN+SOC single point with band energies (18 atoms, 20 k-points, with a search for the band edges over many further k-points): 2.9 min on 16 vCPUs (Intel Xeon).", "Together these used 59 vCPU-minutes."]}}